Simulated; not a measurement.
{"fragment": "CO2", "formula": "CO2", "face": "CoSi₂(110)", "about": "Part of a network of reactions for the thermal atomic layer deposition of CoSi2 on itself. The slab was cut from the crystal at rev-vdW-DF2's lattice (a = 5.349 Å), and is 7.6 Å thick, with its lowest 60% of atoms held and Co and Si outermost. In rev-vdW-DF2 its surface energy is 16% above that of the lowest face that was tried, (111), at chemical potentials midway between those of the film's equilibria with its two neighbouring solids. In rev-vdW-DF2's tests of this slab with Cl, CO and an adatom, a finer k-mesh than the energies' moved an energy of adsorption by up to 0.03 eV (1.8%), a wider cell (where the site was the same) by 0.02 eV (1.3%), and more held layers by 0.03 eV (1.8%), where the percentages are of those energies' mean size.", "method": "Plane-wave PAW DFT. rev-vdW-DF2 made the structures and vibrations, from starts that learned potentials proposed, and r²SCAN+rVV10, optB88-vdW and RPBE are single points on those structures. optB88-vdW is close kin to rev-vdW-DF2, so their agreement shows little, and RPBE has no dispersion, so it binds large fragments too weakly. A star marks what is adsorbed. Each fragment is alone in its cell on a clean face, where a film that grows is crowded and rough. Energies are electronic, with no zero-point energy unless they say so. The slab is Co30Si60, with its lowest 54 atoms held, in a cell of 1.21 nm² by 22.5 Å, with a dipole correction. Its k-mesh is 2×2 shifted for structures and 3×3 shifted for energies, which are extrapolated from a Gaussian smearing of 0.2 eV. Each energy had a search for lower electronic states. rev-vdW-DF2's also tested for a magnet, and the other methods have spin only where it found one. Free molecules and solids were relaxed in rev-vdW-DF2 too, in cells and meshes of their own, and each method has one cutoff for them and the slab. Atoms count as bonded within 1.22 times the sum of their covalent radii plus 0.1 Å, and hollows of different stacking aren't told apart. Wavenumbers are with the slab held still, so by the reduced mass the stretch of a bond to one of its atoms is too low, by up to about half where that atom is much the lighter.", "search": "The learned potential PET-MAD relaxed 112 starts, which were made by docking it at random sites. It then tried 64 changes to the lowest. Another learned potential relaxed 144 more starts. DFT relaxed 3 of the proposed structures.", "known_errors": ["Against 9 binding energies of H, O and small molecules on Ru, Rh and Ir, derived from measurements, the mean absolute error was 0.33 eV (29% of the mean size) in rev-vdW-DF2, 0.49 (43%) in r²SCAN+rVV10, 0.33 (29%) in optB88-vdW and 0.29 (25%) in RPBE. In rev-vdW-DF2, all of them were too strong. RPBE's error is mostly that of NH₃ and two alkanes, which it binds too weakly or not at all. In rev-vdW-DF2, 7 differences between them of over 0.2 eV (0.61 on average) were 25% off, and 100% had the right sign. So rev-vdW-DF2 missed our pass mark (0.2 eV and 25%, with differences under 50% off and 85% right in sign). Trends between faces are barely tested. No measured case had a halogen, a precursor or a large ligand, or was on Mo or a compound.", "A random 75 early fragments were searched again, about three times as hard and from another seed. In rev-vdW-DF2 that found a state over 0.1 eV lower (3% of a mean formation energy) in 6 of them, by at most 0.8 eV. The larger ones among them had had about 50 to 65 starts on PET-MAD, where later ones have 112."], "first_starts_that_became_something_else_on_PET-MAD": {"CO* + O*": 25}, "adsorption_energy_eV": {"reaction": "CO2(g) → CO2*", "rev-vdW-DF2": -0.69, "r²SCAN+rVV10": -0.97, "optB88-vdW": -0.64, "RPBE": 0.19, "range": "1.16 eV, 186% of their mean size (0.33 eV without RPBE)", "signs": "differ, but only by RPBE's"}, "formation_energy_eV": {"reaction": "2 H2O(g) + CH4(g) → CO2* + 4 H2(g)", "rev-vdW-DF2": 1.3, "r²SCAN+rVV10": 1.35, "optB88-vdW": 1.23, "RPBE": 2.21, "range": "0.98 eV, 64% of their mean size (0.12 eV without RPBE)", "signs": "agree"}, "desorption": {"about": "Whole, by detailed balance with an ideal gas, assuming that every collision sticks with no barrier, on 15 sites a nm². It may react sooner. The adsorbate's atoms vibrate harmonically on a rigid slab, with imaginary modes and those under 50 cm⁻¹ raised to that, which understates the entropy of what is loosely bound.", "°C": [200, 300, 400], "rev-vdW-DF2_zero_point_change_on_adsorbing_eV": 0.01, "free_energy_of_adsorption_at_10_Pa_eV": {"rev-vdW-DF2": [0.53, 0.78, 1.03], "r²SCAN+rVV10": [0.24, 0.49, 0.75], "optB88-vdW": [0.57, 0.83, 1.08]}, "log10_rate_constant_per_s": {"rev-vdW-DF2": [9.7, 10.9, 11.7], "r²SCAN+rVV10": [6.6, 8.4, 9.6], "optB88-vdW": [10.2, 11.3, 12.1], "range": [3.6, 2.9, 2.5]}, "unbound_at_this_structure_or_too_weakly_bound_for_a_rate_in": ["RPBE"]}, "in_rev-vdW-DF2": {"bonded": "O to 1 Si (×2); C to 1 Co and 2 Si", "bonds_to_the_slab_Å": {"O1–Si(s)": [1.84], "C2–Co(s)": [1.86], "C2–Si(s)": [2.29, 2.29], "O3–Si(s)": [1.84]}, "own_bonds_Å": {"O1–C2": 1.32, "C2–O3": 1.32}, "bader_charge_e": -1.48, "bader_charges_e": {"O1": -1.27, "C2": 1.05, "O3": -1.27}, "work_function_eV": {"clean": 5.09, "with_it": 5.23}, "d_band_centre_of_the_bonded_atoms_when_clean_eV": -1.17, "largest_move_of_a_slab_atom_Å": 0.2, "wavenumbers_cm-1": "178 179 265 385 396 541 723 1126 1239", "poses_and_their_eV_above_it_on_the_structures_mesh": [["O to 1 Si (×2); C to 1 Co and 2 Si", 0.0], ["O to 1 Si; C to 1 Si", 0.06], ["C to 1 Co and 1 Si; O to 1 Si", 0.2]], "structure_Å": "O1 0.00 0.00 1.54; C2 0.93 -0.87 1.21; O3 0.76 -2.14 1.54; Si(s) 0.30 0.97 0.01; Co(s) 2.19 -0.42 -0.08; Si(s) 1.61 -2.70 0.01"}, "run_times": ["a search for a fragment's poses with the learned potential PET-MAD (93 atoms): 541 s on 16 vCPUs (Intel Xeon).", "relaxations with a learned potential, and not DFT (93 atoms): 21 s on one shared H100.", "rev-vdW-DF2 relaxation of a slab, 4 runs (90 to 93 atoms): 25 to 208 s each on 16 vCPUs (AMD EPYC, Intel Xeon).", "rev-vdW-DF2 single point on a slab, with a search for lower electronic states, 4 runs (90 to 93 atoms): 28 to 789 s each on 16 vCPUs (AMD EPYC, Intel Xeon).", "r²SCAN+rVV10 single point on a slab, with a search for lower electronic states, 2 runs (90 to 93 atoms): 176 to 234 s each on 16 vCPUs (Intel Xeon).", "optB88-vdW single point on a slab, with a search for lower electronic states, 2 runs (90 to 93 atoms): 46 to 96 s each on 16 vCPUs (Intel Xeon).", "RPBE single point on a slab, with a search for lower electronic states, 2 runs (90 to 93 atoms): 50 to 65 s each on 16 vCPUs (Intel Xeon).", "rev-vdW-DF2 force constants of an adsorbate by finite differences in the DFT code (93 atoms): 1,282 s on 16 vCPUs (Intel Xeon)."]}